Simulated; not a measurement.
{"formula": "Sr2InNbO6", "space_group": "P2_1/c", "property": "the electronic and static permittivities, Born charges and optical vibrations at Γ", "method": {"name": "the dielectric response, starting from the crystal as relaxed in r²SCAN+D3", "program": "our DFT code", "run_in": "r²SCAN+D3", "as_run": ["Our DFT code calculated the response to a field and the vibrations at Γ by perturbation theory in r²SCAN+D3, for the relaxed crystal."], "by_quantity": ["birefringence: r²SCAN+D3, of the electrons alone, at long wavelengths; in size", "refractive index: r²SCAN+D3, of the electrons alone, at long wavelengths"], "in_general": "Perturbation theory gives the electronic permittivity and, except in most magnets, the Born charges. Where it can't take the ground state's functional, another stands in. Harmonic vibrations give the ions' part. Against measurements, r²SCAN's electronic permittivity was typically 5% off (HSE06's 2%), at worst 31% high or 66% low, and the top frequency 3%. Across 120 crystals, r²SCAN's static permittivity was typically 4% off below 20, and 21% above. Our DFT code gives the electrons' response and force constants. A repeat uses VASP. Our own scripts take slopes where runs give only forces or Berry phases, impose symmetry and sum rules, find the modes, and apply Gonze and Lee's formulas."}, "notes": ["Our DFT code calculated the response to a field and the vibrations at Γ by perturbation theory in r²SCAN+D3, for the relaxed crystal."], "values": {"electronic_permittivity": 4.32, "static_permittivity": 23.8, "refractive_index": 2.078, "birefringence": 0.009, "lowest_optical_vibration_at_Γ_in_cm⁻¹": 93, "highest_vibration_at_Γ_without_the_longitudinal_shift_in_cm⁻¹": 801, "highest_vibration_at_Γ_with_the_longitudinal_shift_in_cm⁻¹": 801}, "structure": {"cell": {"a": 5.718, "b": 5.751, "c": 9.917, "beta": 125.3}, "sites": [["Sr", "4e", 0.2435, 0.0305, 0.7496], ["In", "2a", 0, 0, 0], ["Nb", "2d", 0.5, 0, 0.5], ["O", "4e", 0.1901, 0.2058, 0.4642], ["O", "4e", 0.2577, 0.7252, 0.4619], ["O", "4e", 0.3306, 0.0162, 0.2603]], "relaxed_in": "r²SCAN+D3", "starting_structure": "a measured one from the Crystallography Open Database"}, "notes_on_the_results": {"notes": ["Electronic permittivity ε∞, with the ions held: 4.31 along b, and from 4.30 to 4.34 in the plane of a and c, with a mean of 4.32. Well below the gap and above the vibrations, the mean gives a refractive index of 2.078, and the birefringence is 0.009.", "Born charges in e, as means over directions: Sr +2.50, In +4.06, Nb +6.68, O1 −2.62 (principal values −4.17, −1.87 and −1.81), O2 −2.63 (principal values −4.23, −1.85 and −1.81), O3 −2.63 (principal values −4.20, −1.93 and −1.75).", "Static permittivity, with the ions free and the cell held: 25.0 along b, and from 21.6 to 24.7 in the plane of a and c, with a mean of 23.8. Of the 19.5 that the ions add to the mean, 2.51 comes from the vibration at 212 cm⁻¹ (kinetic energy 56% O and 40% In), 2.01 from that at 198 cm⁻¹ (51% O, 31% In and 14% Nb) and 1.76 from that at 206 cm⁻¹ (49% O and 43% In). The lowest vibration that adds 0.1 or more is at 99 cm⁻¹ (83% Sr), and adds 0.26. The polar vibrations' mean frequency, weighted by what each adds and taken over inverse squares, is 189 cm⁻¹.", "Optical vibrations at Γ, without the longitudinal shift, run from 93 to 801 cm⁻¹, and number 57. The lowest one's kinetic energy is 63% Sr, 13% O, 12% Nb and 12% In, and the highest one's 100% O. With the field that a long polar wave brings, the polar vibrations reach 740 cm⁻¹ at most, so the highest frequency is still the 801 of one that isn't polar."]}, "run_times": {"this_calculation": ["Our DFT code, r²SCAN+D3 DFPT Γ-point phonons, permittivity and Born charges with their ground state (20 atoms, 36 k-points, further k-points of its own for the field's response): 31 s on 16 vCPUs (AMD EPYC)."]}}